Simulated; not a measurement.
{"formula": "SrAl", "space_group": "Pmmn", "property": "electric field gradients and quadrupole couplings", "method": {"name": "r²SCAN", "program": "dft", "known_error": "These runs use the DFT code's usual PAW data, as the ground state did."}, "notes": ["The gradients are for atoms at rest. Vzz is the tensor's principal value of largest size. A coupling is the size of eQVzz/h, for the isotope's tabulated quadrupole moment Q (Stone, IAEA, INDC(NDS)-0833, 2021). A site's number counts its element's sites in the structure's order."], "caution": "Some of these results are doubtful; see the notes after them.", "values": {"sites": {"Sr1": {"Vzz_1e21_V_per_m2": 3.07, "asymmetry": 0.8, "isotope": "87Sr", "quadrupole_coupling_size_MHz": 22.6, "highest_NQR_line_MHz": 3.57}, "Sr2": {"Vzz_1e21_V_per_m2": -2.45, "asymmetry": 0.53, "isotope": "87Sr", "quadrupole_coupling_size_MHz": 18.1, "highest_NQR_line_MHz": 2.95}, "Sr3": {"Vzz_1e21_V_per_m2": -2.83, "asymmetry": 0.7, "isotope": "87Sr", "quadrupole_coupling_size_MHz": 20.9, "highest_NQR_line_MHz": 3.34}, "Al1": {"Vzz_1e21_V_per_m2": -1.54, "asymmetry": 0.43, "Vzz_axis": "along b", "isotope": "27Al", "quadrupole_coupling_size_MHz": 5.45, "highest_NQR_line_MHz": 1.58}, "Al2": {"Vzz_1e21_V_per_m2": 0.56, "asymmetry": 0.87, "Vzz_axis": "at 46° to its shortest bond (to Al)", "isotope": "27Al", "quadrupole_coupling_size_MHz": 1.98, "highest_NQR_line_MHz": 0.535}, "Al3": {"Vzz_1e21_V_per_m2": 0.94, "asymmetry": 0.1, "Vzz_axis": "towards a neighbouring Al", "isotope": "27Al", "quadrupole_coupling_size_MHz": 3.33, "highest_NQR_line_MHz": 0.997}}}, "structure": {"origin_choice": 2, "cell": {"a": 5.892, "b": 9.986, "c": 10.314}, "sites": [["Sr", "2a", 0.25, 0.25, -0.0009], ["Sr", "4e", 0.25, 0.0656, 0.4164], ["Sr", "4e", 0.25, 0.5514, 0.8125], ["Al", "2b", 0.25, 0.75, 0.5407], ["Al", "4e", 0.25, 0.6132, 0.135], ["Al", "4f", 0.0052, 0.25, 0.6847]], "relaxed_in": "r²SCAN", "starting_structure": "a guess, made by putting other elements into another crystal's structure, and relaxing or resizing it with learned potentials"}, "ground_state": {"method": "r²SCAN", "program": "dft", "energy_above_hull_meV_per_atom": 15, "magnetic_order": "ferromagnetic", "kind_of_order_is_decided_in_this_method": false}, "notes_on_the_results": {"notes": ["By Löwdin's projections in the DFT code, Al1's p orbital along the axis of Vzz holds 0.95 electrons, and the two across it 0.78 each on average; Al2's p orbital along the axis of Vzz holds 0.79 electrons, and the two across it 0.78 each on average; Al3's p orbital along the axis of Vzz holds 0.68 electrons, and the two across it 0.78 each on average. These counts move charge from anions to cations, so they compare only between sites with like neighbours, and to about 0.03 electron. In our tests an imbalance of under 0.2 electron followed the gradient poorly.", "At Sr1, Sr2 and Sr3, a coarser mesh of k-points may change the gradient by up to a quarter, or by 0.04 × 10²¹ V/m² where it is small.", "Where the asymmetry is near 1, Vzz's sign and axis say little.", "The remaining notes are on the crystal's structure and ground state.", "Learned potentials relaxed some other structures of this formula and put them higher, and DFT didn't calculate them, so one may still be lower.", "The magnetic order is undecided, since a rougher run with opposed spins, which are slight within the atomic spheres, ended near or below parallel spins and wasn't followed up. DFT often gives a metal weak moments that the real one lacks, so this one's may not be real."]}, "run_times": {"this_property": ["r²SCAN single point with electric field gradients (20 atoms, 320 k-points, spin-polarised): 1.7 min on 16 vCPUs (AMD EPYC).", "r²SCAN single point with electric field gradients on a coarser k-mesh as a check (20 atoms, 160 k-points, spin-polarised): 3.7 min on 4 vCPUs (Intel Xeon).", "r²SCAN single point, 2 runs (20 atoms, 160 k-points, spin-polarised): 1.9 min each on 16 vCPUs (AMD EPYC).", "Together these used 1.7 vCPU-hours."]}}